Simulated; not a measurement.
{"formula": "HoRh", "space_group": "Pm-3m", "property": "surface energy and work function", "of": {"face": "(1 1 1)", "termination": "half a plane of Rh, with Ho at 0.98 Å beneath it as cut"}, "method": {"name": "r²SCAN on a slab", "program": "our DFT code", "known_error": "In our r²SCAN tests, work functions were 0.2 eV too low on average and up to 0.7 (37 faces of 16 crystals), and five elements' mean surface energies within 21% of measurement; compounds' are untested."}, "notes": ["The surface stress is rough: in our test on one face of a metal, it went from 0.8 to 1.9 N/m with the mesh and the thickness.", "The cut leaves half of one plane on each side, and a face that ends in a whole plane can have very different values.", "The cut breaks 30.3 Ho–Rh (2.93 Å), 15.1 Ho–Ho (3.38 Å) and 15.1 Rh–Rh (3.38 Å) bonds per nm², for the two new faces together.", "The slab is bare and stoichiometric. A learned potential (PET-OMat) chose its cut and starting positions, from which r²SCAN relaxed it. A reconstruction may have been missed, and no other thickness was tried.", "The remaining notes are on the crystal's structure and ground state.", "Ho is calculated as trivalent, with its 4f electrons held in the core, so their moment and levels are left out. Its PAW file is pslibrary's, regenerated with an added f projector that was set by agreement with VASP."], "structure": {"cell": {"a": 3.381}, "sites": [["Ho", "1a", 0, 0, 0], ["Rh", "1b", 0.5, 0.5, 0.5]], "relaxed_in": "r²SCAN", "starting_structure": "a measured one from the Crystallography Open Database", "slab": {"atoms": 32, "thickness_A": 15.6, "surface_cell": {"a": 4.78, "b": 8.28, "gamma": 90.0}}}, "values": {"surface_energy_J_per_m2": 1.59, "work_function_eV": 3.34, "tensile_surface_stress_averaged_over_directions_N_per_m": 2.2, "outer_atoms_move_out_from_slab_middle_A": {"Rh": -0.52}}, "ground_state": {"method": "r²SCAN", "program": "our DFT code", "energy_above_hull_meV_per_atom": 0, "magnetic_order_without_4f_moments": "none"}, "notes_on_the_results": {"notes": ["Another cut of this face gives 1.64 J/m², as the mean of its two sides."]}, "run_times": {"this_property": ["The learned potential PET-OMat, first guess at the structure, which DFT may not use (2 atoms): 9 s on 4 vCPUs (AMD EPYC).", "The learned potential PET-OMat, screening and relaxations of candidate slabs, 3 runs (at most 112 atoms): from 13 s (1 face) to 42 s (7 faces) on 16 vCPUs, summing to 73 s.", "Our DFT code, r²SCAN relaxation in a fixed cell, 6 runs (cell with vacuum): from 14 s (20 atoms, 64 k-points, 4 steps) to 63 s (32 atoms, 40 k-points, 6 steps) on 16 vCPUs (AMD EPYC), summing to 2.4 min.", "Our DFT code, r²SCAN single point, 5 runs (cell with vacuum): from 19 s (14 atoms, 192 k-points) to 61 s (32 atoms, 84 k-points) on 16 vCPUs (AMD EPYC), summing to 2.4 min.", "Our DFT code, r²SCAN single point, 6 runs: from 10 s (2 atoms, 5,120 k-points) to 1.7 min (4 atoms, 2,856 k-points) on 4 vCPUs (AMD EPYC), summing to 3.4 min.", "Together these used 1.8 vCPU-hours.", "These runs were for 6 cuts of its faces together."]}}